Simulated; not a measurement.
{"material": "amorphous SiO₂/largely crystalline HfO₂ with an oxide layer of 75% Zr and 25% Pb", "family": "dipole layers between amorphous silica and largely crystalline hafnia", "design": {"dopant": "Zr", "codopant": "Pb", "share": 25}, "added_cations_1e14_per_cm2": {"Pb": 1.81, "Zr": 5.44}, "method": "Learned potentials made this structure. NEP89 quenched the two films, and PET-MAD relaxed them, and then, with every mass set to 25 u, melted the middle of the stack at 5000 K, held it at 3200 K for 4.5 ps, cooled it to 1400 K in 9 ps and then to 100 K, and relaxed it. r²SCAN at 500 eV (PAW, Γ point, dipole correction) then relaxed it for up to 12 steps, towards 0.12 eV/Å. Atoms tagged 0 stayed where the potentials put them, and those tagged 2 moved as one body. The undoped stacks' and crystalline oxides' values were calculated beforehand in the DFT code, with the same PAW files. A threshold shift is the vacuum step of a blank, which is the same stack with a layer of HfO₂, less this stack's.", "check_against_measurements": "This method missed its check: for six elements, differences between mean shifts were 0.32 V off, where 0.25 was allowed and predicting no change gives 0.44. That supports a large change's direction, and not its size. The other quantities are unchecked. No measured shift was compared for Pb. No measured shift was compared for Zr.", "limits": "There is no silicon channel, gate metal or fixed charge, and the layer was put at the interface by hand. The potentials have no explicit long-range electrostatics. PET-MAD's energies favour large dipoles more than r²SCAN's do, so it probably exaggerates differences between layers. The slab's free faces can set its gap. The melt's height is fixed by an assumed volume for each oxide, which the added thickness mostly repeats.", "note": "This is one small glass. Its step scatters from glass to glass by 0.6 to 1.2 V, depending on the layer, so only the mean of many is a prediction. A state's shares are as the DFT code divides it among the atoms, and another division would give other shares.", "zero_of_the_shifts": "The blank only adds HfO₂ to HfO₂, which should shift nothing, yet its vacuum step lies 0.26 ± 0.05 V from that of the stack with no layer, for an unknown cause. So the zero of these shifts is unsure by about that much, and those from the blank were mostly more negative than the measured ones. This layer's mean shift is negative from the blank and positive from the stack with no layer, so the calculation doesn't show which way it moves a threshold.", "threshold_shift_of_all_cells_V": {"mean": -0.246, "standard_error": 0.059, "cells": 128, "mean_from_the_stack_with_no_layer": 0.019}, "r2SCAN": {"vacuum_step_hafnia_less_silica_eV": -1.523, "slab_gap_eV": 4.005, "highest_filled_state_shares": {"Si": 0.0, "O": 0.87, "Hf": 0.02, "Zr": 0.02, "Pb": 0.09}, "lowest_empty_state_shares": {"Si": 0.0, "O": 0.36, "Hf": 0.05, "Zr": 0.08, "Pb": 0.5}, "threshold_shift_V": 0.043, "largest_force_left_eV_per_angstrom": 0.066, "dopants": {"Pb": {"effective_coordination_number": 3.2, "oxygen_bond_angstrom": 2.388, "share_of_its_oxygens_on_Si": 0.0, "share_of_its_oxygens_on_Hf": 0.62}, "Zr": {"effective_coordination_number": 5.31, "oxygen_bond_angstrom": 2.077, "share_of_its_oxygens_on_Si": 0.31, "share_of_its_oxygens_on_Hf": 0.62}}, "Si_O_Si_bridges": 44, "oxygens_on_one_Si": 9, "O_O_bonds": 0}, "structure_from_the_learned_potentials": {"cell_angstrom": [10.5, 10.5, 29.0], "elements": "Si O Si O O O O O O Si O O Si O O O Si O O O Si O O O Si O O O O O Si O Si Si Si Si Si Si O O O O O Si Si O O O Si O O Si O Si Si O O Si O Si O O O O Si O O O O O Si O O Hf O O O O O O O O Hf Hf O Hf O O Hf O O O O O O O O O Hf Hf Hf Hf Hf Hf Hf O Hf O O O O O Hf Hf Hf Hf O O O Hf O O O Hf O O O Hf O O O O O Hf Hf O O O O Hf O Hf O O O O Zr O Zr O O O O O O Pb O O O Pb Zr Zr O O Zr Zr", "tags": "0010100110000100011111110000010100001110001101101101011001100100011011102112212211121121212121122212121112211112112122112222112222121221121212211111111111111111111111", "positions_angstrom": [[4.132, 8.754, 5.74], [2.688, 8.373, 5.038], [9.842, 10.171, 12.058], [7.721, 10.191, 6.101], [5.977, 4.628, 10.288], [3.812, 10.216, 6.348], [1.936, 1.716, 5.858], [4.263, 2.709, 10.05], [4.38, 8.779, 12.066], [5.612, 3.394, 6.452], [0.353, 2.418, 7.948], [10.269, 0.332, 6.454], [8.254, 7.881, 8.275], [9.219, 2.749, 10.159], [8.756, 3.938, 7.71], [3.432, 5.638, 8.158], [9.342, 2.672, 8.541], [1.956, 1.89, 10.591], [2.155, 7.29, 12.039], [6.764, 2.06, 10.191], [3.704, 7.429, 11.448], [5.722, 4.01, 12.864], [8.032, 8.424, 12.144], [1.196, 6.773, 9.734], [0.407, 1.832, 6.41], [3.043, 1.366, 8.127], [9.001, 9.326, 8.258], [4.945, 4.82, 6.028], [0.233, 7.231, 5.359], [0.272, 9.036, 11.276], [9.237, 6.753, 5.798], [3.59, 7.578, 9.827], [8.638, 3.799, 6.083], [2.546, 6.866, 8.783], [3.883, 5.871, 6.603], [1.753, 7.31, 5.885], [0.75, 7.457, 11.163], [8.149, 1.83, 11.047], [3.813, 0.096, 10.256], [9.83, 2.774, 5.582], [2.514, 5.866, 5.708], [5.71, 3.415, 8.056], [2.17, 2.512, 13.316], [5.466, 10.21, 15.911], [7.04, 8.724, 5.882], [6.528, 7.377, 14.239], [2.591, 0.167, 12.602], [8.46, 1.379, 8.063], [5.737, 3.188, 9.64], [8.638, 0.269, 11.09], [4.424, 7.41, 6.628], [8.344, 7.069, 11.358], [5.634, 8.903, 5.078], [5.935, 5.206, 11.801], [1.685, 1.53, 12.146], [9.16, 6.843, 7.421], [8.917, 5.226, 5.37], [3.254, 1.522, 9.7], [8.076, 7.305, 9.76], [3.354, 1.25, 6.559], [6.888, 8.104, 7.403], [9.923, 6.637, 11.63], [7.098, 3.296, 5.786], [4.581, 2.198, 6.047], [8.854, 0.055, 7.213], [1.118, 8.67, 16.449], [5.049, 0.903, 12.42], [1.863, 7.658, 7.505], [7.388, 5.903, 11.934], [4.654, 6.218, 11.906], [4.01, 10.322, 11.836], [8.114, 7.74, 5.135], [9.247, 1.591, 23.908], [6.001, 2.17, 13.503], [2.564, 2.045, 16.635], [6.438, 1.588, 23.958], [9.248, 5.093, 23.906], [0.264, 10.488, 18.09], [1.508, 3.34, 22.146], [4.003, 8.589, 23.909], [8.143, 8.54, 20.314], [0.172, 5.003, 20.09], [1.569, 8.568, 18.436], [0.042, 10.338, 23.535], [3.032, 3.423, 18.555], [4.496, 3.258, 19.883], [3.998, 1.596, 23.904], [5.448, 5.051, 20.014], [7.875, 1.59, 22.435], [8.175, 1.609, 20.189], [4.039, 6.839, 21.949], [0.44, 6.756, 18.314], [9.253, 8.591, 23.908], [5.546, 3.492, 17.945], [4.323, 5.511, 15.645], [3.995, 5.093, 23.91], [6.437, 5.089, 23.959], [4.032, 3.346, 21.949], [6.964, 5.071, 18.523], [5.292, 6.84, 23.535], [6.987, 8.435, 18.511], [2.626, 5.091, 22.433], [9.564, 3.29, 19.844], [9.577, 6.805, 19.86], [4.241, 6.836, 19.772], [6.758, 3.34, 22.145], [0.044, 6.84, 23.53], [0.232, 1.552, 20.07], [5.67, 0.785, 17.092], [2.941, 1.59, 20.301], [0.432, 3.262, 18.182], [9.284, 3.339, 21.951], [1.624, 5.126, 18.616], [1.712, 1.601, 18.586], [7.874, 5.09, 22.434], [4.181, 10.344, 19.884], [9.287, 10.338, 21.951], [1.188, 5.09, 23.956], [7.947, 10.21, 18.435], [9.481, 10.361, 19.837], [1.187, 1.589, 23.962], [6.444, 8.591, 23.96], [6.761, 10.339, 22.143], [5.287, 3.34, 23.533], [0.153, 8.653, 19.929], [5.67, 6.725, 18.144], [6.763, 6.841, 22.148], [5.295, 10.338, 23.533], [1.511, 10.34, 22.146], [4.037, 10.337, 21.952], [2.926, 8.551, 20.293], [9.287, 6.841, 21.948], [9.528, 9.835, 13.634], [2.63, 8.591, 22.435], [2.624, 1.59, 22.436], [2.852, 10.316, 18.389], [2.879, 5.271, 20.281], [1.514, 6.842, 22.141], [8.222, 3.403, 18.279], [0.038, 3.339, 23.535], [8.163, 5.065, 20.28], [7.879, 8.59, 22.436], [1.194, 8.588, 23.958], [5.421, 8.734, 19.717], [7.806, 2.209, 12.595], [0.173, 1.07, 12.227], [7.655, 8.982, 14.07], [3.97, 10.14, 15.305], [7.168, 1.612, 18.15], [6.471, 0.14, 14.64], [2.936, 6.93, 18.222], [2.044, 4.806, 16.597], [5.941, 8.775, 16.595], [8.196, 6.831, 18.387], [4.558, 2.495, 14.992], [9.93, 3.001, 15.994], [5.483, 1.462, 19.697], [8.725, 1.289, 16.613], [8.616, 8.736, 15.801], [2.195, 6.661, 15.389], [3.911, 3.675, 16.561], [10.085, 10.053, 16.08], [0.741, 0.935, 15.208], [7.146, 5.226, 16.47], [5.946, 6.612, 15.925], [2.719, 1.185, 14.84]]}, "structure_after_r2SCAN": {"cell_angstrom": [10.5, 10.5, 29.0], "elements": "Si O Si O O O O O O Si O O Si O O O Si O O O Si O O O Si O O O O O Si O Si Si Si Si Si Si O O O O O Si Si O O O Si O O Si O Si Si O O Si O Si O O O O Si O O O O O Si O O Hf O O O O O O O O Hf Hf O Hf O O Hf O O O O O O O O O Hf Hf Hf Hf Hf Hf Hf O Hf O O O O O Hf Hf Hf Hf O O O Hf O O O Hf O O O Hf O O O O O Hf Hf O O O O Hf O Hf O O O O Zr O Zr O O O O O O Pb O O O Pb Zr Zr O O Zr Zr", "tags": "0010100110000100011111110000010100001110001101101101011001100100011011102112212211121121212121122212121112211112112122112222112222121221121212211111111111111111111111", "positions_angstrom": [[4.132, 8.754, 5.74], [2.688, 8.373, 5.038], [9.64, 9.967, 12.011], [7.721, 10.191, 6.101], [5.968, 4.697, 10.241], [3.812, 10.216, 6.348], [1.936, 1.716, 5.858], [4.215, 2.758, 10.06], [4.341, 8.802, 12.064], [5.612, 3.394, 6.452], [0.353, 2.418, 7.948], [10.269, 0.332, 6.454], [8.254, 7.881, 8.275], [9.221, 2.729, 10.154], [8.756, 3.938, 7.71], [3.432, 5.638, 8.158], [9.342, 2.672, 8.541], [1.861, 1.813, 10.471], [2.146, 7.27, 12.027], [6.725, 2.126, 10.237], [3.681, 7.454, 11.43], [5.789, 4.084, 12.798], [8.344, 8.552, 12.171], [1.209, 6.704, 9.723], [0.407, 1.832, 6.41], [3.043, 1.366, 8.127], [9.001, 9.326, 8.258], [4.945, 4.82, 6.028], [0.233, 7.231, 5.359], [0.244, 8.952, 11.234], [9.237, 6.753, 5.798], [3.57, 7.62, 9.814], [8.638, 3.799, 6.083], [2.546, 6.866, 8.783], [3.883, 5.871, 6.603], [1.753, 7.31, 5.885], [0.749, 7.394, 11.135], [8.142, 1.822, 11.027], [3.834, 0.124, 10.226], [9.83, 2.774, 5.582], [2.514, 5.866, 5.708], [5.71, 3.415, 8.056], [2.017, 2.53, 13.082], [5.405, 10.371, 15.796], [7.04, 8.724, 5.882], [6.697, 7.477, 13.992], [2.532, 0.167, 12.529], [8.46, 1.379, 8.063], [5.699, 3.234, 9.642], [8.483, 0.23, 11.059], [4.424, 7.41, 6.628], [8.405, 7.132, 11.362], [5.634, 8.903, 5.078], [5.939, 5.285, 11.746], [1.525, 1.442, 12.004], [9.16, 6.843, 7.421], [8.917, 5.226, 5.37], [3.238, 1.541, 9.686], [8.086, 7.379, 9.785], [3.354, 1.25, 6.559], [6.888, 8.104, 7.403], [9.931, 6.553, 11.595], [7.098, 3.296, 5.786], [4.581, 2.198, 6.047], [8.854, 0.055, 7.213], [1.158, 8.934, 16.213], [5.006, 0.918, 12.406], [1.863, 7.658, 7.505], [7.351, 6.057, 11.906], [4.636, 6.254, 11.889], [3.975, 10.345, 11.804], [8.114, 7.74, 5.135], [9.533, 1.827, 23.59], [6.043, 2.214, 13.382], [2.595, 2.272, 16.389], [6.724, 1.825, 23.64], [9.534, 5.329, 23.587], [0.43, 10.792, 17.835], [1.794, 3.576, 21.828], [4.29, 8.826, 23.591], [8.409, 8.742, 19.954], [0.412, 5.244, 19.826], [1.798, 8.827, 18.157], [0.328, 10.574, 23.216], [3.215, 3.653, 18.284], [4.72, 3.505, 19.583], [4.284, 1.832, 23.586], [5.697, 5.286, 19.69], [8.162, 1.827, 22.117], [8.413, 1.847, 19.893], [4.325, 7.075, 21.631], [0.684, 6.993, 18.039], [9.54, 8.828, 23.59], [5.731, 3.64, 17.632], [4.478, 5.57, 15.327], [4.281, 5.33, 23.591], [6.723, 5.325, 23.641], [4.319, 3.583, 21.631], [7.2, 5.276, 18.224], [5.578, 7.076, 23.217], [7.305, 8.66, 17.994], [2.913, 5.327, 22.115], [9.783, 3.536, 19.55], [9.806, 7.054, 19.553], [4.503, 7.11, 19.414], [7.044, 3.576, 21.827], [0.331, 7.076, 23.212], [0.461, 1.806, 19.84], [5.671, 0.75, 17.13], [3.208, 1.822, 19.989], [0.616, 3.512, 17.923], [9.57, 3.575, 21.633], [1.817, 5.342, 18.349], [1.893, 1.834, 18.35], [8.161, 5.327, 22.116], [4.486, 10.588, 19.505], [9.573, 10.575, 21.633], [1.475, 5.327, 23.638], [8.159, 10.47, 18.198], [9.708, 10.596, 19.555], [1.474, 1.825, 23.644], [6.73, 8.828, 23.642], [7.048, 10.575, 21.825], [5.574, 3.577, 23.214], [0.42, 8.904, 19.643], [5.908, 6.902, 17.787], [7.049, 7.078, 21.83], [5.581, 10.575, 23.215], [1.798, 10.577, 21.828], [4.324, 10.573, 21.634], [3.223, 8.781, 19.969], [9.574, 7.078, 21.63], [9.511, 9.892, 13.73], [2.917, 8.828, 22.117], [2.91, 1.827, 22.117], [3.028, 10.557, 18.116], [3.142, 5.544, 19.941], [1.8, 7.078, 21.823], [8.406, 3.6, 18.006], [0.324, 3.575, 23.217], [8.414, 5.294, 19.972], [8.166, 8.827, 22.118], [1.481, 8.825, 23.64], [5.693, 8.976, 19.236], [7.879, 2.235, 12.578], [0.059, 0.877, 12.093], [7.638, 9.144, 14.188], [3.928, 10.298, 15.173], [7.321, 1.832, 17.937], [6.468, 0.37, 14.594], [3.184, 7.228, 17.835], [2.193, 5.026, 16.328], [5.951, 8.869, 16.18], [8.433, 7.002, 18.066], [4.567, 2.571, 14.799], [10.03, 3.222, 15.708], [5.755, 1.748, 19.522], [8.745, 1.527, 16.322], [8.504, 8.937, 15.998], [2.45, 6.957, 15.266], [4.003, 3.833, 16.31], [10.14, 10.282, 15.904], [0.747, 1.166, 15.04], [7.358, 5.358, 16.156], [6.065, 6.661, 15.645], [2.725, 1.359, 14.622]]}, "run_times": ["melt and quench of 2 cells with the learned potential PET-MAD, 64 runs (166 atoms): 2,293 to 5,320 s each on 4 vCPUs (AMD EPYC, Intel Xeon).", "r²SCAN relaxation, 128 runs (166 atoms): 128 to 1,080 s each on 16 vCPUs (AMD EPYC, Intel Xeon).", "HSE06 single point, 4 runs (166 atoms): 468 to 737 s each on 16 vCPUs (AMD EPYC, Intel Xeon)."]}